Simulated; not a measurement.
{"formula": "BiTaO4", "space_group": "P-1", "property": "surface energy and band edges", "of": {"face": "(0 1 0)", "termination": "2 O, with Bi at 0.09 Å beneath it as cut"}, "method": {"name": "r²SCAN on a slab", "program": "dft"}, "notes": ["The cut breaks 13.8 Bi–O (2.17 to 2.33 Å) bonds per nm², for the two new faces together.", "The slab is bare and stoichiometric. A learned potential (PET-OMat) chose its cut and starting positions, from which r²SCAN relaxed it.", "The values leave out spin–orbit coupling.", "The remaining notes are on the crystal's structure and ground state.", "A real form can lie above another if it is made at high pressure or temperature. DFT can also misrank two forms, as r²SCAN puts rutile above anatase, and hcp Co above bcc.", "With spin–orbit coupling a gap in r²SCAN is usually too narrow, so it needn't be nearer the real one than the gap without."], "caution": "Some of these results are doubtful; see the notes after them.", "values": {"surface_energy_J_per_m2": null, "ionisation_energy_eV": null, "electron_affinity_eV": null}, "structure": {"cell": {"a": 5.59, "b": 7.694, "c": 7.805, "alpha": 102.68, "beta": 90.16, "gamma": 93.5}, "sites": [["Bi", "2i", 0.2136, 0.1664, 0.384], ["Bi", "2i", 0.2678, 0.1187, 0.8789], ["Ta", "2i", 0.2585, 0.675, 0.3097], ["Ta", "2i", 0.2752, 0.6568, 0.8083], ["O", "2i", 0.0449, 0.8479, 0.8551], ["O", "2i", 0.0629, 0.8928, 0.3271], ["O", "2i", 0.0575, 0.4556, 0.781], ["O", "2i", 0.2075, 0.6705, 0.5493], ["O", "2i", 0.3408, 0.6838, 0.0531], ["O", "2i", 0.4253, 0.4522, 0.2705], ["O", "2i", 0.4559, 0.1662, 0.6359], ["O", "2i", 0.4893, 0.1058, 0.1783]], "relaxed_in": "r²SCAN", "starting_structure": "a calculated one from the Materials Project", "slab": {"atoms": 48, "thickness_A": 15.0, "surface_cell": {"a": 5.59, "b": 7.81, "gamma": 89.8}}}, "ground_state": {"method": "r²SCAN", "program": "dft", "energy_above_hull_meV_per_atom": 9, "magnetic_order": "none"}, "notes_on_the_results": {"notes": ["More than 3.5 Å below the face, neighbouring atoms move 0.7 Å against each other as the slab relaxes, so it may no longer be a piece of this crystal. So its figures are unreliable, and none is given as a value.", "The remaining notes are on the crystal's structure and ground state.", "The crystal lies 9 meV per atom above another structure of this formula, a measured one (COD 1532721) in space group Pnna.", "Without spin–orbit coupling, a wide gap in r²SCAN of an oxide of Bi is typically within about 10% of the measured edge of absorption."], "on_the_method": {"known_error": "None applies, since it gives no value."}}, "run_times": {"this_property": ["The learned potential PET-OMat, first guess at the structure, which DFT may not use (24 atoms): 10 s on 4 vCPUs (Intel Xeon).", "The learned potential PET-OMat, screening and relaxations of candidate slabs, 4 runs: from 4.1 min (at most 128 atoms, 1 face) to 13 min (at most 128 atoms, 15 faces) on 16 vCPUs (AMD EPYC), summing to 26 min.", "r²SCAN relaxation in a fixed cell, 9 runs (cell with vacuum): from 24 s (48 atoms, 9 k-points, 7 steps) to 71 s (72 atoms, 6 k-points, 13 steps) on 16 vCPUs, summing to 6.2 min.", "r²SCAN single point, 14 runs: from 7 s (24 atoms, 48 k-points) to 35 s (72 atoms, 12 k-points, cell with vacuum) on 16 vCPUs, summing to 4.3 min.", "r²SCAN single point, 2 runs: 27 s (24 atoms, 48 k-points) and 33 s (48 atoms, 12 k-points, cell with vacuum) on 4 vCPUs.", "r²SCAN single point with band energies, 4 runs (72 atoms, 12 k-points, cell with vacuum): from 49 s to 65 s (both of those: bands at 29 k-points) on 16 vCPUs (AMD EPYC), summing to 3.7 min.", "r²SCAN single point with band energies, 2 runs (24 atoms, bands at 1 k-point): 12 s (18 k-points) and 13 s (24 k-points) on 4 vCPUs (AMD EPYC).", "HSE06 single point with band energies (24 atoms, 18 k-points, bands at 4 k-points): 16 s on 16 vCPUs (AMD EPYC 9R05).", "HSE06 single point, 4 runs (48 atoms, 6 k-points, cell with vacuum): 12 to 23 min each on 16 vCPUs (AMD EPYC), summing to 66 min.", "Together these used 29 vCPU-hours.", "These runs were for 5 cuts of its faces together."]}}